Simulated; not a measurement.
{"formula": "Hg3CrO2F6", "space_group": "C2/m", "property": "magnetic ground state among collinear orders", "method": {"name": "r²SCAN+U+rVV10 (U = 1 eV on Cr)", "program": "dft", "known_error": "On oxides and halides with a U in our tests, it told rightly whether a magnet has a net moment or is an antiferromagnet in 158 of 184, missed measured ordered moments by 0.3 μB on average, and gave an order to 10 of 11 that really have none. Its competing phases and elements may have used any of our builds. Put on one zero, their energies agreed within 0.13 meV per atom in nine of ten, but about one magnetic run in fifty ended in another state."}, "notes": ["The moments are spins alone, and a site's is that within a sphere whose radius is about 0.4 of its atom's shortest bond.", "The values with spin–orbit coupling rest on a further run, with no atom moved and the spins started along c. All the others leave it out.", "In our tests on five chlorides and bromides, the gap in r²SCAN with a U was up to 1.5 eV too narrow. We have tested no fluoride, whose gap may be several eV too narrow."], "caution": "Some of these results are doubtful; see the notes after them.", "values": {"magnetic_order": "antiferromagnetic", "kind_of_order_is_decided_in_this_method": false, "net_moment_μB_per_formula_unit": 0.0, "site_moments_μB": {"Cr": [1.64, -1.64]}, "with_spin_orbit": {"sizes_of_spin_moments_μB": {"Cr": 1.64}}, "without_it_on_the_same_k_points": {"sizes_of_spin_moments_μB": {"Cr": 1.64}}, "list_of_orders": [{"order": "the ground state's order (spins opposed in all of the Cr–Cr pairs at 4.52 Å, all at 6.78 Å and half at 7.01 Å)", "energy_meV_per_magnetic_atom": -0.2}, {"order": "spins opposed in all of the Cr–Cr pairs at 4.52 Å, none at 6.78 Å and none at 7.01 Å", "energy_meV_per_magnetic_atom": -0.1}, {"order": "spins opposed in all of the Cr–Cr pairs at 4.52 Å, none at 6.78 Å and all at 7.01 Å", "energy_meV_per_magnetic_atom": -0.1}, {"order": "parallel spins", "energy_meV_per_magnetic_atom": 0}]}, "structure": {"cell": {"a": 12.266, "b": 6.784, "c": 4.518, "beta": 107.07}, "sites": [["Hg", "2a", 0, 0, 0], ["Hg", "4e", 0.25, 0.25, 0], ["Cr", "2d", 0, 0.5, 0.5], ["O", "4i", 0.1704, 0, 0.0769], ["F", "4i", 0.4128, 0, 0.0988], ["F", "8j", 0.0929, 0.3042, 0.428]], "relaxed_in": "r²SCAN+U+rVV10 (U = 1 eV on Cr)", "starting_structure": "a calculated one from the Alexandria database"}, "ground_state": {"method": "r²SCAN+U+rVV10", "program": "dft", "energy_above_hull_meV_per_atom": 44}, "notes_on_the_results": {"notes": ["By their coarse meshes of k-points, the list's energies can be several meV off.", "The lowest orders that were compared lie within 1 meV per magnetic atom of each other, so in this method the crystal would order only below about 10 K, if at all, unless other pairs of spins couple more strongly.", "The magnetic order is undecided, since the lowest states are too close to rank with confidence. One of them has a net moment of 2.0 μB per formula unit, and the values are for another. Spins are opposed in all of the Cr–Cr pairs at 4.52 Å. The spins form alternating (1 1 −1) layers, 3.8 Å apart.", "This is the lowest state found from 11 collinear starts. The list's distances and energies, per Cr, are from rougher runs with fewer k-points, on the structure relaxed from parallel spins. With the two compared states relaxed and with the full k-points, this state lies 0.4 meV per Cr below parallel spins. The gap depends on the order: in r²SCAN+U+rVV10 and on the same k-points, another state, with a net moment of 2.0 μB per formula unit, has a gap that is 0.23 eV narrower. In the rougher runs, an opposed order at −0.1 meV per Cr has a gap in r²SCAN+U+rVV10 that is 0.29 eV wider than parallel spins'. The list leaves out further states, from +0.2 up.", "The electrons with a U may settle in several states, and this is the lowest that a search found in this cell."]}}